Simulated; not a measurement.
{"formula": "Sr2Zr7O16", "space_group": "R-3", "property": "point defect", "of": {"defect": "interstitial Zr"}, "method": {"name": "DD-RSH-CAM supercell at one k-point, with the atoms held where r²SCAN left them after a search in PBEsol, and corrected for its size", "program": "VASP 6.6.1, with our DFT code for the band gap and the permittivities, and pydefect 0.10.1 for the correction"}, "notes": ["Charges from +4 to −4 were calculated, in a supercell of 75 atoms whose images lie 9.7 Å apart. There, at one mean-value k-point, away from Γ, VASP relaxed 20 defect structures with PBEsol, and then, with r²SCAN, the best at each charge that the defect held. A relaxation stops, often at its first step in the second functional, once it is predicted to gain under 4 meV more in the first or 8 meV in the second, and that gain is counted. One that runs out of steps may have up to 50 meV left. The size correction (after Kumagai and Oba) uses a static permittivity of 20 to 22 by axis.", "Where Zr has a partly filled d or f shell, its levels are less sure, since its structures and spins come from semilocal functionals, and a hybrid too can misplace such a shell.", "Each charge's spin was chosen at a k-point that splits degenerate levels, and in PBEsol unless another came close there, so a higher one may be the true one. Only its likeliest places were calculated, so a lower one may have been missed. Only the nearest neighbours are listed, so longer bonds may be left out.", "The remaining notes are on the crystal's structure and ground state.", "The gap in r²SCAN is typically 20 to 30% too narrow, by our tests."], "caution": "Some of these results are doubtful; see the notes after them.", "values": {"host_band_gap_eV": 6.83, "stable_charges": null, "transition_levels": [{"charges": "+4/+3", "above_valence_band_eV": 4.33, "below_conduction_band_eV": 2.49}, {"charges": "+3/+2", "above_valence_band_eV": 4.49, "below_conduction_band_eV": 2.33}, {"charges": "+2/+1", "above_valence_band_eV": 5.11, "below_conduction_band_eV": 1.71}, {"charges": "+1/-1", "above_valence_band_eV": null, "below_conduction_band_eV": null}, {"charges": "-1/-2", "above_valence_band_eV": null, "below_conduction_band_eV": null}, {"charges": "-2/-3", "above_valence_band_eV": null, "below_conduction_band_eV": null}, {"charges": "-3/-4", "above_valence_band_eV": null, "below_conduction_band_eV": null}]}, "structure": {"cell": {"a": 6.417, "c": 26.833}, "sites": [["Sr", "6c", 0, 0, 0.3335], ["Zr", "3a", 0, 0, 0], ["Zr", "18f", 0.0015, 0.3715, 0.885], ["O", "6c", 0, 0, 0.2367], ["O", "6c", 0, 0, 0.4283], ["O", "18f", 0.0057, 0.2802, 0.9577], ["O", "18f", 0.0135, 0.2898, 0.1367]], "relaxed_in": "r²SCAN", "starting_structure": "a calculated one from the Materials Project"}, "ground_state": {"method": "r²SCAN", "program": "our DFT code", "energy_above_hull_meV_per_atom": 0, "magnetic_order": "none"}, "notes_on_the_results": {"notes": ["VASP then ran DD-RSH-CAM on nine of the defect's structures and on the perfect cell, with the atoms held. Those are the states that were stable in r²SCAN or might become so, with any other spin that lay lowest in PBEsol but that neither of the two could hold, and the hybrid hasn't tested any other charge. The valence-band top is the perfect cell's highest level, moved by r²SCAN's step from its k-point to the true top, and the gap of 6.8 eV is DD-RSH-CAM's by our DFT code. DD-RSH-CAM's share of exact exchange falls from 100% at short range to 22% at long range, which is the inverse of the crystal's electronic permittivity, and is half way between at 0.3 Å. Where a band edge is made of d levels whose shell isn't full, DD-RSH-CAM's gap can be far too wide: by 1 to 3 eV in the monoxides from MnO to NiO (Liu et al., 2020, J. Phys.: Condens. Matter 32, 015502). In our tests it is 0.7 eV too wide in TiO₂, whose shell is empty, and in LiCoO₂, whose cobalt has no moment, it is 6.5 eV where HSE06 gives 4.2.", "The study in r²SCAN has these doubts. The energy at a charge of −4 turns on whether one of its orbitals shifts with a band edge from r²SCAN to HSE06, so neither that nor its levels are settled. At a charge of −1, but for the move of the conduction-band bottom to HSE06's, electrons are bound hardly more deeply than in the perfect crystal, if at all, and may lie on the host. So that charge isn't counted. Whether a charge more negative than +1 is stable isn't known, since that turns on an energy that this method can't give. The hybrid ran only on its structures, so a level beside a charge of −1 isn't settled here either.", "At a charge of 0 it was run only without spin, between two states that have spin. So a lower state there may have been missed, and the level that skips it isn't settled.", "As the Fermi level rises through the gap, the defect's charge seems to go from +4 to +3, then +2, then +1, then −1, then −2, then −3, then −4. (+4/+3) lies 4.33 eV above the valence-band top and 2.49 eV below the conduction-band bottom. (+3/+2) lies 4.49 eV above the valence-band top and 2.33 eV below the conduction-band bottom. (+2/+1) lies 5.11 eV above the valence-band top and 1.71 eV below the conduction-band bottom. (+1/−1) isn't settled, and came out 5.38 eV above the valence-band top and 1.44 eV below the conduction-band bottom. It takes more than one electron at once, but there the charge 0 lies 0.09 eV higher, so near that a negative U isn't shown. (−1/−2) isn't settled, and came out 5.58 eV above the valence-band top and 1.24 eV below the conduction-band bottom. (−2/−3) isn't settled, and came out 6.08 eV above the valence-band top and 0.74 eV below the conduction-band bottom. (−3/−4) isn't settled, and came out 6.45 eV above the valence-band top and 0.37 eV below the conduction-band bottom.", "Counting from the valence-band top, the study from r²SCAN's energies, in HSE06's gap of 5.7 eV, has (+4/+3) at 3.59 eV; (+3/+2) at 3.64 eV; (+2/+1) at 4.17 eV; (+1/−1) at 4.47 eV; (−1/−2) at 4.62 eV; (−2/−3) at 5.13 eV; (−3/−4) at 5.40 eV. That puts (+4/+3) 2.08 eV, (+3/+2) 2.02 eV, (+2/+1) 1.50 eV, (+1/−1) 1.19 eV, (−1/−2) 1.05 eV, (−2/−3) 0.54 eV and (−3/−4) 0.26 eV below HSE06's conduction-band bottom. Not all of that study's levels are settled.", "At a charge of +4, it has 6 O at 2.01 to 2.14 Å. At a charge of +3, with one unpaired electron and 84% of the atoms' spin on two Zr, it has 7 O at 2.07 to 2.31 Å. At a charge of +2, it has 7 O at 2.11 to 2.37 Å. At a charge of +1, with one unpaired electron and 49% of the atoms' spin on one Zr, it has 7 O at 2.15 to 2.47 Å. At a charge of −1, with one unpaired electron and 68% of the atoms' spin on two Zr, it has 7 O at 2.14 to 2.47 Å.", "At a charge of −1, DD-RSH-CAM leaves a force of 0.7 eV/Å, net of any in the perfect cell, on an atom, so that state might gain up to some tenths of an eV by relaxing.", "The charge +3 is stable by only 0.08 eV, which is within this method's error, so it may not be stable at all."], "on_the_method": {"known_error": "This sort of defect wasn't checked systematically, but donors' levels deeper than 0.1 eV were 0.4 eV from measured ones on average, and anion vacancies' 0.2 eV."}}, "run_times": {"this_property": ["Our DFT code, r²SCAN DFPT permittivity and Born charges with their ground state (25 atoms, 32 k-points, further k-points of its own for the field's response): 13 s on 16 vCPUs (AMD EPYC).", "Our DFT code, RPA@r²SCAN dielectric matrix at one q-point with its ground state (25 atoms, 4 k-points, 1,331 empty bands, 150 eV screening cutoff): 28 s on 16 vCPUs (AMD EPYC).", "Our DFT code, DD-RSH-CAM single point (25 atoms, 25 k-points): 53 s on 16 vCPUs (AMD EPYC).", "Our DFT code, DD-RSH-CAM's screened stand-in single point with band energies (25 atoms, 25 k-points, bands at 3 k-points): 2.8 min on 16 vCPUs (Intel Xeon).", "Our DFT code, r²SCAN single point (25 atoms, 32 k-points): 5 s on 4 vCPUs (AMD EPYC 9R45).", "Our DFT code, HSE06 single point with band energies (25 atoms, 25 k-points, bands at 3 k-points): 96 s on 16 vCPUs (AMD EPYC).", "Our DFT code, r²SCAN single point with band energies (25 atoms, 81 k-points, bands at 4 k-points): 15 s on 4 vCPUs (Intel Xeon 6975P-C).", "Our DFT code, r²SCAN DFPT Γ-point phonons, permittivity and Born charges with their ground state (25 atoms, 32 k-points, further k-points of its own for the field's response): 51 s on 16 vCPUs (AMD EPYC).", "pydefect, finite-size charge corrections, 33 runs: 2 to 4 s each on 4 vCPUs, summing to 72 s.", "Its runs, timed or not, include those on the perfect crystal, and the semilocal search for the defect's structures."]}}